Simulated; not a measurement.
{"formula": "BaMgCdBi2", "space_group": "P3m1", "property": "effective masses", "method": {"name": "r²SCAN+rVV10 without spin–orbit coupling or phonons, as the bare bands' conductivity masses, averaged over each edge's carriers at 300 K", "program": "The DFT code and BoltzTraP2 26.3.1", "known_error": "In our tests on two lead chalcogenides, of whose gaps spin–orbit coupling takes much, masses without it were about four times the measured ones or more."}, "notes": ["A carrier's mass is the harmonic mean over directions.", "The distance to the next band is the least at one k-point, among the states within 0.1 eV of the edge.", "A density-of-states mass gives the effective density of states at 300 K, and can lie under the conductivity mass where a band isn't parabolic.", "Spin–orbit coupling splits a degenerate valence top, and can make the holes' density-of-states mass lighter.", "The remaining notes are on the crystal's structure and ground state.", "Without spin–orbit coupling, the gap in r²SCAN+rVV10 of a compound of Pb, Bi or Po can be far wider than the real one, as it is in PbTe and Bi₂Te₃.", "With spin–orbit coupling a gap in r²SCAN+rVV10 is usually too narrow, so it needn't be nearer the real one than the gap without."], "caution": "Some of these results are doubtful; see the notes after them.", "values": {"electron_mass_mₑ": 0.039, "electron_masses_by_direction_mₑ": {"in the ab plane": 0.031, "along c": 0.087}, "electron_density_of_states_mass_mₑ": 0.033, "effective_density_of_conduction_states_at_300_K_per_cm3": 1.5e+17, "conduction_bottom_at": "Γ", "distance_to_the_next_conduction_band_eV": 0.83, "hole_mass_mₑ": 0.29, "hole_masses_by_direction_mₑ": {"in the ab plane": 0.23, "along c": 0.51}, "hole_density_of_states_mass_mₑ": 0.56, "effective_density_of_valence_states_at_300_K_per_cm3": 1e+19, "valence_top_at": "Γ", "distance_to_the_next_valence_band_eV": 0.0}, "structure": {"cell": {"a": 4.873, "c": 8.225}, "sites": [["Ba", "1a", 0, 0, 0], ["Mg", "1b", "1/3", "2/3", 0.3793], ["Cd", "1c", "2/3", "1/3", 0.6262], ["Bi", "1b", "1/3", "2/3", 0.7408], ["Bi", "1c", "2/3", "1/3", 0.2625]], "relaxed_in": "r²SCAN+rVV10", "starting_structure": "a calculated one from the Open Quantum Materials Database"}, "ground_state": {"method": "r²SCAN+rVV10", "program": "dft", "energy_above_hull_meV_per_atom": 0, "magnetic_order": "none"}, "notes_on_the_results": {"notes": ["Spin–orbit coupling, which is left out, takes much of HSE06's gap, so the real masses may be far from these, and even several times lighter.", "Two bands meet at the valence top, to within 5 meV.", "With spin–orbit coupling HSE06 leaves little or no gap, so the real crystal may be a semimetal without these band edges."]}, "run_times": {"this_property": ["r²SCAN+rVV10 single point with band energies, 2 runs (5 atoms, 196 k-points): 13 s (bands at 44 k-points) and 18 s (bands at 101 k-points) on 4 vCPUs (AMD EPYC).", "r²SCAN+rVV10 single point with band energies, 4 runs (5 atoms, 196 k-points): from 8 s (bands at 186 k-points) to 11 s (bands at 320 k-points) on 16 vCPUs (AMD EPYC), summing to 36 s.", "BoltzTraP2, band interpolation and Boltzmann transport (5 atoms, 4 bands, 549 irreducible k-points): 26 s on 4 vCPUs (Intel Xeon).", "Together these used 13 vCPU-minutes."]}}